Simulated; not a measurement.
{"series": "On surfaces of HfF₄, a metal atom takes 1 C₂H₅ in exchange for the surface's halide", "what_changes": "the face or the site", "about": "These values are gathered from the members' own records, and the series may have further members that aren't given here. A pair of members is compared in the methods that have both. The methods disagree on it if two put it in opposite orders, each by more than any stated margin, and it's otherwise too close to tell if one is within that margin. Signs are counted likewise. A percentage is null where the mean size is within the margin. Agreement between methods doesn't show that they're right.", "quantities": [{"quantity": "the energy to take up the last ligand from its acid, in eV", "methods_and_checks": ["A model of a step in thermal atomic layer etching. Materials and reagents are varied systematically, so this pair needn't be a known or workable etch. Each value is the energy of its equation's right side less the left, so a large positive one is a very unfavourable step. What isn't in square brackets is a gas. Each gas is the one written molecule, though some would condense or form dimers, as those of Al and Ga do strongly. Plane-wave PAW DFT, with no zero-point terms. Learned potentials proposed the structures, r²SCAN+rVV10 converged them, and any other method is a single point on those. RPBE has no dispersion term, so can put a state that dispersion binds, as it does a large adsorbed molecule, far too high. This sort missed our check against the temperatures at which chlorosilanes and TiCl₄ begin to etch fluoride powders, which tests only an order. Over 17 cases, the energy of an atom's whole removal from one flat face in r²SCAN+rVV10 put 28 of 38 like pairs (74%) in the measured order, where the mark was 75% and chance gives 50%. Those cases rest on seven slabs, and no other ligand or sort of surface was tested. With two or more ligands on the atom, one search alone can miss a far lower form. "], "members": [{"member": "HfF₄(-111)", "note": "[surface] + C₂H₆ → [Hf with 1 C₂H₅] + HF. This slab ends otherwise than ZrF₄'s of the same face, with two terminal F on the site for one, so their difference isn't the element's.", "r²SCAN+rVV10": 2.36, "HSE06-D3(BJ)": 2.23, "rev-vdW-DF2": 2.35, "RPBE": 2.76, "ωB97M-V": 2.27}, {"member": "HfF₄(100)", "note": "[surface] + C₂H₆ → [Hf with 1 C₂H₅] + HF.", "r²SCAN+rVV10": 2.18, "HSE06-D3(BJ)": 2.08, "rev-vdW-DF2": 2.21, "RPBE": 2.65, "ωB97M-V": 2.14}, {"member": "HfF₄(100) with one added HfF₄ unit", "note": "[surface] + C₂H₆ → [Hf with 1 C₂H₅] + HF. It starts from a rebuilt surface, 0.09 eV below the prepared one in r²SCAN+rVV10, in which the Hf atom has 6 F as neighbours. HSE06-D3(BJ), rev-vdW-DF2 and above all RPBE put the prepared surface below the rebuilt one, which shifts their values wherever only one side is rebuilt.", "r²SCAN+rVV10": 2.26, "HSE06-D3(BJ)": 1.96, "rev-vdW-DF2": 2.03, "ωB97M-V": 2.26}, {"member": "amorphous HfF₄", "note": "[surface] + C₂H₆ → [Hf with 1 C₂H₅] + HF. Its own record lists a doubt.", "r²SCAN+rVV10": 2.24, "HSE06-D3(BJ)": 2.16, "rev-vdW-DF2": 2.25, "ωB97M-V": 2.22}]}, {"quantity": "the energy for the atom to leave with its ligands, in eV", "methods_and_checks": ["A model of a step in thermal atomic layer etching. Materials and reagents are varied systematically, so this pair needn't be a known or workable etch. Each value is the energy of its equation's right side less the left, so a large positive one is a very unfavourable step. What isn't in square brackets is a gas. Each gas is the one written molecule, though some would condense or form dimers, as those of Al and Ga do strongly. Plane-wave PAW DFT, with no zero-point terms. Learned potentials proposed the structures, r²SCAN+rVV10 converged them, and any other method is a single point on those. RPBE has no dispersion term, so can put a state that dispersion binds, as it does a large adsorbed molecule, far too high. This sort missed our check against the temperatures at which chlorosilanes and TiCl₄ begin to etch fluoride powders, which tests only an order. Over 17 cases, the energy of an atom's whole removal from one flat face in r²SCAN+rVV10 put 28 of 38 like pairs (74%) in the measured order, where the mark was 75% and chance gives 50%. Those cases rest on seven slabs, and no other ligand or sort of surface was tested. With two or more ligands on the atom, one search alone can miss a far lower form. "], "members": [{"member": "HfF₄(-111)", "note": "[Hf with 1 C₂H₅] → [vacancy] + HfF₃(C₂H₅). This slab ends otherwise than ZrF₄'s of the same face, with two terminal F on the site for one, so their difference isn't the element's.", "r²SCAN+rVV10": 2.95, "HSE06-D3(BJ)": 2.8, "rev-vdW-DF2": 2.27, "RPBE": 0.71, "ωB97M-V": 2.98}, {"member": "HfF₄(100)", "note": "[Hf with 1 C₂H₅] → [vacancy] + HfF₃(C₂H₅).", "r²SCAN+rVV10": 3.82, "HSE06-D3(BJ)": 3.38, "rev-vdW-DF2": 2.75, "RPBE": 0.46, "ωB97M-V": 3.85}, {"member": "HfF₄(100) with one added HfF₄ unit", "note": "[Hf with 1 C₂H₅] → [vacancy] + HfF₃(C₂H₅). It starts from a rebuilt surface, 0.09 eV below the prepared one in r²SCAN+rVV10, in which the Hf atom has 6 F as neighbours. HSE06-D3(BJ), rev-vdW-DF2 and above all RPBE put the prepared surface below the rebuilt one, which shifts their values wherever only one side is rebuilt.", "r²SCAN+rVV10": 2.3, "HSE06-D3(BJ)": 1.88, "rev-vdW-DF2": 1.5, "RPBE": -0.22, "ωB97M-V": 2.31}, {"member": "amorphous HfF₄", "note": "[Hf with 1 C₂H₅] → [vacancy] + HfF₃(C₂H₅). Its own record lists a doubt.", "r²SCAN+rVV10": 3.1, "HSE06-D3(BJ)": 2.8, "rev-vdW-DF2": 2.25, "ωB97M-V": 3.14}]}, {"quantity": "the energy of the whole removal from this site, in eV", "methods_and_checks": ["A model of a step in thermal atomic layer etching. Materials and reagents are varied systematically, so this pair needn't be a known or workable etch. Each value is the energy of its equation's right side less the left, so a large positive one is a very unfavourable step. What isn't in square brackets is a gas. Each gas is the one written molecule, though some would condense or form dimers, as those of Al and Ga do strongly. Plane-wave PAW DFT, with no zero-point terms. Learned potentials proposed the structures, r²SCAN+rVV10 converged them, and any other method is a single point on those. RPBE has no dispersion term, so can put a state that dispersion binds, as it does a large adsorbed molecule, far too high. This sort missed our check against the temperatures at which chlorosilanes and TiCl₄ begin to etch fluoride powders, which tests only an order. Over 17 cases, the energy of an atom's whole removal from one flat face in r²SCAN+rVV10 put 28 of 38 like pairs (74%) in the measured order, where the mark was 75% and chance gives 50%. Those cases rest on seven slabs, and no other ligand or sort of surface was tested. With two or more ligands on the atom, one search alone can miss a far lower form. "], "members": [{"member": "HfF₄(-111)", "note": "[surface] + C₂H₆ → [vacancy] + HfF₃(C₂H₅) + HF. This slab ends otherwise than ZrF₄'s of the same face, with two terminal F on the site for one, so their difference isn't the element's.", "r²SCAN+rVV10": 5.31, "HSE06-D3(BJ)": 5.03, "rev-vdW-DF2": 4.62, "RPBE": 3.47, "ωB97M-V": 5.25}, {"member": "HfF₄(100)", "note": "[surface] + C₂H₆ → [vacancy] + HfF₃(C₂H₅) + HF.", "r²SCAN+rVV10": 5.99, "HSE06-D3(BJ)": 5.46, "rev-vdW-DF2": 4.96, "RPBE": 3.12, "ωB97M-V": 5.98}, {"member": "HfF₄(100) with one added HfF₄ unit", "note": "[surface] + C₂H₆ → [vacancy] + HfF₃(C₂H₅) + HF. It starts from a rebuilt surface, 0.09 eV below the prepared one in r²SCAN+rVV10, in which the Hf atom has 6 F as neighbours. HSE06-D3(BJ), rev-vdW-DF2 and above all RPBE put the prepared surface below the rebuilt one, which shifts their values wherever only one side is rebuilt.", "r²SCAN+rVV10": 4.56, "HSE06-D3(BJ)": 3.84, "rev-vdW-DF2": 3.54, "ωB97M-V": 4.57}, {"member": "amorphous HfF₄", "note": "[surface] + C₂H₆ → [vacancy] + HfF₃(C₂H₅) + HF. Its own record lists a doubt.", "r²SCAN+rVV10": 5.34, "HSE06-D3(BJ)": 4.96, "rev-vdW-DF2": 4.5, "RPBE": 3.02, "ωB97M-V": 5.35}]}, {"quantity": "the energy to take up the last ligand from another reagent, in eV", "methods_and_checks": ["A model of a step in thermal atomic layer etching. Materials and reagents are varied systematically, so this pair needn't be a known or workable etch. Each value is the energy of its equation's right side less the left, so a large positive one is a very unfavourable step. What isn't in square brackets is a gas. Each gas is the one written molecule, though some would condense or form dimers, as those of Al and Ga do strongly. Plane-wave PAW DFT, with no zero-point terms. Learned potentials proposed the structures, r²SCAN+rVV10 converged them, and any other method is a single point on those. RPBE has no dispersion term, so can put a state that dispersion binds, as it does a large adsorbed molecule, far too high. This sort missed our check against the temperatures at which chlorosilanes and TiCl₄ begin to etch fluoride powders, which tests only an order. Over 17 cases, the energy of an atom's whole removal from one flat face in r²SCAN+rVV10 put 28 of 38 like pairs (74%) in the measured order, where the mark was 75% and chance gives 50%. Those cases rest on seven slabs, and no other ligand or sort of surface was tested. With two or more ligands on the atom, one search alone can miss a far lower form. "], "members": [{"member": "HfF₄(-111)", "note": "[surface] + Zn(C₂H₅)₂ → [Hf with 1 C₂H₅] + ZnF(C₂H₅). This slab ends otherwise than ZrF₄'s of the same face, with two terminal F on the site for one, so their difference isn't the element's.", "r²SCAN+rVV10": 1.04, "HSE06-D3(BJ)": 1.01, "rev-vdW-DF2": 1.08, "RPBE": 1.48, "ωB97M-V": 1.01}, {"member": "HfF₄(100)", "note": "[surface] + Zn(C₂H₅)₂ → [Hf with 1 C₂H₅] + ZnF(C₂H₅).", "r²SCAN+rVV10": 0.86, "HSE06-D3(BJ)": 0.87, "rev-vdW-DF2": 0.95, "RPBE": 1.37, "ωB97M-V": 0.88}, {"member": "HfF₄(100) with one added HfF₄ unit", "note": "[surface] + Zn(C₂H₅)₂ → [Hf with 1 C₂H₅] + ZnF(C₂H₅). It starts from a rebuilt surface, 0.09 eV below the prepared one in r²SCAN+rVV10, in which the Hf atom has 6 F as neighbours. HSE06-D3(BJ), rev-vdW-DF2 and above all RPBE put the prepared surface below the rebuilt one, which shifts their values wherever only one side is rebuilt.", "r²SCAN+rVV10": 0.94, "ωB97M-V": 0.99}, {"member": "amorphous HfF₄", "note": "[surface] + Zn(C₂H₅)₂ → [Hf with 1 C₂H₅] + ZnF(C₂H₅). Its own record lists a doubt.", "r²SCAN+rVV10": 0.92, "HSE06-D3(BJ)": 0.94, "rev-vdW-DF2": 0.99, "ωB97M-V": 0.96}]}, {"quantity": "the energy of the whole removal from this site by that reagent, in eV", "methods_and_checks": ["A model of a step in thermal atomic layer etching. Materials and reagents are varied systematically, so this pair needn't be a known or workable etch. Each value is the energy of its equation's right side less the left, so a large positive one is a very unfavourable step. What isn't in square brackets is a gas. Each gas is the one written molecule, though some would condense or form dimers, as those of Al and Ga do strongly. Plane-wave PAW DFT, with no zero-point terms. Learned potentials proposed the structures, r²SCAN+rVV10 converged them, and any other method is a single point on those. RPBE has no dispersion term, so can put a state that dispersion binds, as it does a large adsorbed molecule, far too high. This sort missed our check against the temperatures at which chlorosilanes and TiCl₄ begin to etch fluoride powders, which tests only an order. Over 17 cases, the energy of an atom's whole removal from one flat face in r²SCAN+rVV10 put 28 of 38 like pairs (74%) in the measured order, where the mark was 75% and chance gives 50%. Those cases rest on seven slabs, and no other ligand or sort of surface was tested. With two or more ligands on the atom, one search alone can miss a far lower form. "], "members": [{"member": "HfF₄(-111)", "note": "[surface] + Zn(C₂H₅)₂ → [vacancy] + HfF₃(C₂H₅) + ZnF(C₂H₅). This slab ends otherwise than ZrF₄'s of the same face, with two terminal F on the site for one, so their difference isn't the element's.", "r²SCAN+rVV10": 3.99, "HSE06-D3(BJ)": 3.81, "rev-vdW-DF2": 3.35, "RPBE": 2.19, "ωB97M-V": 3.99}, {"member": "HfF₄(100)", "note": "[surface] + Zn(C₂H₅)₂ → [vacancy] + HfF₃(C₂H₅) + ZnF(C₂H₅).", "r²SCAN+rVV10": 4.68, "HSE06-D3(BJ)": 4.24, "rev-vdW-DF2": 3.7, "RPBE": 1.84, "ωB97M-V": 4.72}, {"member": "HfF₄(100) with one added HfF₄ unit", "note": "[surface] + Zn(C₂H₅)₂ → [vacancy] + HfF₃(C₂H₅) + ZnF(C₂H₅). It starts from a rebuilt surface, 0.09 eV below the prepared one in r²SCAN+rVV10, in which the Hf atom has 6 F as neighbours. HSE06-D3(BJ), rev-vdW-DF2 and above all RPBE put the prepared surface below the rebuilt one, which shifts their values wherever only one side is rebuilt.", "r²SCAN+rVV10": 3.24, "HSE06-D3(BJ)": 2.62, "rev-vdW-DF2": 2.27, "ωB97M-V": 3.3}, {"member": "amorphous HfF₄", "note": "[surface] + Zn(C₂H₅)₂ → [vacancy] + HfF₃(C₂H₅) + ZnF(C₂H₅). Its own record lists a doubt.", "r²SCAN+rVV10": 4.02, "HSE06-D3(BJ)": 3.74, "rev-vdW-DF2": 3.23, "RPBE": 1.74, "ωB97M-V": 4.09}]}]}